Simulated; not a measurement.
{"formula": "LaSn3", "space_group": "P6_3/mmc", "property": "optical response and colour of a metal", "method": {"name": "r²SCAN", "program": "dft", "known_error": "In our tests on 21 metals, its reflectance near 633 nm missed the measured one by 4 percentage points in the median, but by 19 to 28 in copper, TiN and AuAl₂, and in an earlier test by 38 in VN."}, "notes": ["The spectrum is that of independent particles, without local fields or spin–orbit coupling. The free electrons' damping isn't calculated, but taken as 0.1 eV. The transitions between bands are smeared by 0.1 eV, and their lifetimes, which would smooth peaks and dips, are left out.", "A reflectance is a flat surface's at normal incidence, and the colour is that of its mirror reflection in daylight. They and ε are means over polarisations. The film is free-standing and has that mean ε, and the sunlight is AM1.5G. The sphere is far smaller than the wavelength, and a value for a range is a mean over photon energy.", "r²SCAN misplaces the f levels of La, so the transitions from or to them are unreliable.", "The lowest plasmon is taken as the first energy at which ε₁ rises through zero with an ε₂ under 2, or under 5 if that zero is sharp. The strongest peak of energy loss can lie far higher. Over 8 eV ε₁ often grazes zero, so the plasmon can be many eV wide, and another zero could have counted. Its energy hasn't been tested against measurement.", "The remaining notes are on the crystal's structure and ground state.", "r²SCAN puts grey tin, the reference for Sn, about 0.1 eV per atom too far below white tin, the metal (against the real difference in Mehl et al., arXiv:2010.07168). So a metal's formation energy can be about 0.1 eV too high for each Sn atom, as our fit to measured intermetallics also finds, with a wide scatter. That changes its energy above the hull only where elemental Sn is a competing phase."], "caution": "The crystal's structure or ground state is in some doubt; see the notes after the results.", "structure": {"cell": {"a": 6.804, "c": 5.612}, "sites": [["La", "2c", "1/3", "2/3", 0.25], ["Sn", "6h", 0.8481, 0.6962, 0.25]], "relaxed_in": "r²SCAN", "starting_structure": "a calculated one from the Alexandria database"}, "values": {"unscreened_plasma_energy_of_free_electrons_eV": 5.42, "least_unscreened_plasma_energy_over_polarisations_eV": 4.23, "polarisation_of_plasmon_and_onset": "along c", "lowest_plasmon_eV": 12.79, "interband_onset_eV": null, "reflectance_percent": {"450 nm": 62, "550 nm": 64, "633 nm": 69, "650 nm": 69}, "permittivity_at_633_nm": {"ε1": -12, "ε2": 24}, "interband_ε2": {"0.5 eV": 77, "0.75 eV": 51, "1 eV": 48, "1.25 eV": 39, "1.5 eV": 35, "2 eV": 23, "3 eV": 16, "5 eV": 7.7}, "plasmonic_quality_−ε1/ε2_at_633_nm": 0.48, "colour_CIELAB": {"L*": 85, "a*": 2, "b*": 3, "C*": 3}, "sunlight_absorbed_by_an_opaque_piece_percent": 31, "daylight_through_a_10_nm_film_percent": 19, "width_of_hyperbolic_range_eV": 0.0, "absorption_of_a_small_sphere_in_water_um2_per_um3": {"400 to 700 nm": 13, "700 to 1350 nm": 3.2}, "mean_interband_ε2_from_800_to_2500_nm": 47}, "ground_state": {"method": "r²SCAN", "program": "dft", "energy_above_hull_meV_per_atom": 51, "magnetic_order": "none"}, "notes_on_the_results": {"notes": ["The free electrons' plasma energy is 5.42 eV (4.2 across c and 7.2 along c). The plasmon is given for light polarised along c, where the crystal conducts best. With the transitions between bands, the lowest plasmon lies at 12.79 eV, where that polarisation's ε₁ rises through zero and ε₂, with the free electrons' part, is 0.34.", "For light polarised along c, the ε₂ of the transitions between bands is already over 1 at 0.3 eV, the lowest energy that is looked at, so no onset is given. A clear window, in which it stays under 1 just above the plasmon, is looked for only where the plasmon lies under 5 eV.", "At 633 nm, by axis, ε is −7.5 + 28i across c and −20 + 16i along c. Depending on the polarisation, it reflects 64% across c and 77% along c, a contrast of 13 points.", "The absorption of a small sphere of it in water has no strong, clear peak between 0.5 and 5 eV, but rises to 63 μm² per μm³ by 5 eV. The sphere's plasmon needs ε₁ near −3.5 and a small ε₂.", "From 0.88 eV to 0.97 eV, ε₁ is negative for one polarisation and positive for another. But to count as hyperbolic it has to be larger in size than ε₂ in both, and no such range is 0.05 eV wide. Within that stretch it comes nearest at 0.92 eV, where ε is 1.6 + 56i across c and −59 + 37i along c.", "The remaining notes are on the crystal's structure and ground state.", "Another structure of this formula, a measured one (COD 5910073) in space group Pm-3m, lies 48 meV per atom below the crystal."]}, "run_times": {"this_property": ["r²SCAN single point with independent-particle optics (8 atoms, 392 k-points, 141 bands, k·p interpolation between the k-points): 2.1 min on 4 vCPUs (Intel Xeon)."]}}